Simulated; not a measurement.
{"formula": "Sr2Ga2Ge3", "space_group": "Cmcm", "property": "optical response and colour of a metal", "method": {"name": "r²SCAN", "program": "dft", "known_error": "In our tests on 21 metals, its reflectance near 633 nm missed the measured one by 4 percentage points in the median, but by 19 to 28 in copper, TiN and AuAl₂, and in an earlier test by 38 in VN."}, "notes": ["The spectrum is that of independent particles, without local fields or spin–orbit coupling. The free electrons' damping isn't calculated, but taken as 0.1 eV. The transitions between bands are smeared by 0.1 eV, and their lifetimes, which would smooth peaks and dips, are left out.", "A reflectance is a flat surface's at normal incidence, and the colour is that of its mirror reflection in daylight. They and ε are means over polarisations. The film is free-standing and has that mean ε, and the sunlight is AM1.5G. The sphere is far smaller than the wavelength, and a value for a range is a mean over photon energy. The dip is the lowest clear local minimum from 390 to 750 nm, and its place is only rough.", "The lowest plasmon is taken as the first energy at which ε₁ rises through zero with an ε₂ under 2, or under 5 if that zero is sharp. The strongest peak of energy loss can lie far higher. Over 8 eV ε₁ often grazes zero, so the plasmon can be many eV wide, and another zero could have counted. Its energy hasn't been tested against measurement."], "structure": {"cell": {"a": 4.805, "b": 19.264, "c": 7.197}, "sites": [["Sr", "4c", 0, 0.0499, 0.25], ["Sr", "4c", 0, 0.8438, 0.25], ["Ga", "8f", 0, 0.3116, 0.5581], ["Ge", "4c", 0, 0.2203, 0.25], ["Ge", "8f", 0, 0.4394, 0.0731]], "relaxed_in": "r²SCAN", "starting_structure": "a calculated one from the Alexandria database"}, "values": {"unscreened_plasma_energy_of_free_electrons_eV": 3.77, "least_unscreened_plasma_energy_over_polarisations_eV": 3.07, "polarisation_of_plasmon_and_onset": "along c", "lowest_plasmon_eV": 12.93, "interband_onset_eV": null, "reflectance_percent": {"450 nm": 51, "550 nm": 55, "633 nm": 55, "650 nm": 55}, "permittivity_at_633_nm": {"ε1": -0.98, "ε2": 20}, "dip_in_reflectance": {"wavelength_nm": 450, "reflectance_percent": 51}, "interband_ε2": {"0.5 eV": 65, "0.75 eV": 52, "1 eV": 38, "1.25 eV": 30, "1.5 eV": 24, "2 eV": 20, "3 eV": 16, "5 eV": 5.8}, "plasmonic_quality_−ε1/ε2_at_633_nm": 0.05, "colour_CIELAB": {"L*": 79, "a*": 0, "b*": 3, "C*": 3}, "sunlight_absorbed_by_an_opaque_piece_percent": 40, "daylight_through_a_10_nm_film_percent": 23, "width_of_hyperbolic_range_eV": 0.0, "absorption_of_a_small_sphere_in_water_um2_per_um3": {"400 to 700 nm": 15, "700 to 1350 nm": 5.4}, "mean_interband_ε2_from_800_to_2500_nm": 40}, "ground_state": {"method": "r²SCAN", "program": "dft", "energy_above_hull_meV_per_atom": 132, "magnetic_order": "none"}, "notes_on_the_results": {"notes": ["The free electrons' plasma energy is 3.77 eV (4.0 along a, 3.1 along b and 4.2 along c). The plasmon is given for light polarised along c, where the crystal conducts best. With the transitions between bands, the lowest plasmon lies at 12.93 eV, where that polarisation's ε₁ rises through zero and ε₂, with the free electrons' part, is 0.24.", "For light polarised along c, the ε₂ of the transitions between bands is already over 1 at 0.3 eV, the lowest energy that is looked at, so no onset is given. A clear window, in which it stays under 1 just above the plasmon, is looked for only where the plasmon lies under 5 eV.", "At 633 nm, by axis, ε is −5.0 + 17i along a, 2.3 + 20i along b and −0.21 + 23i along c. Depending on the polarisation, it reflects 57% along a, 52% along b and 56% along c, a contrast of 5 points.", "The absorption of a small sphere of it in water has no strong, clear peak between 0.5 and 5 eV, but rises to 86 μm² per μm³ by 5 eV. The sphere's plasmon needs ε₁ near −3.5 and a small ε₂.", "From 1.70 eV to 2.20 eV, ε₁ is negative for one polarisation and positive for another, and that is the widest of several such stretches. But to count as hyperbolic it has to be larger in size than ε₂ in both, and no such range is 0.05 eV wide. Within that stretch it comes nearest at 2.00 eV, where ε is −5.1 + 16i along a, 2.4 + 21i along b and −0.30 + 23i along c."]}, "run_times": {"this_property": ["r²SCAN single point with independent-particle optics (14 atoms, 162 k-points, 203 bands, k·p interpolation between the k-points): 4.5 min on 4 vCPUs (Intel Xeon)."]}}